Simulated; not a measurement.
{"formula": "InGaAlSb3", "space_group": "Imm2", "property": "point defect", "of": {"defect": "Mg on Ga's site"}, "method": {"name": "HSE06 supercell at one k-point, with the atoms held where r²SCAN+rVV10 left them after a search in PBEsol, and corrected for its size", "program": "VASP 6.6.1, with our DFT code for the band gap and the permittivities, and pydefect 0.10.1 for the correction"}, "notes": ["Charges from +1 to −1 were calculated, in a supercell of 54 atoms whose images lie 13.3 Å apart. There, at one mean-value k-point, away from Γ, VASP relaxed eight defect structures with PBEsol, and then, with r²SCAN+rVV10, the best at each charge that the defect held. A relaxation stops, often at its first step in the second functional, once it is predicted to gain under 4 meV more in the first or 8 meV in the second, and that gain is counted. One that runs out of steps may have up to 50 meV left. The size correction (after Kumagai and Oba) uses a static permittivity of 14.6 to 14.9 by axis.", "Only the nearest neighbours are listed, so longer bonds may be left out.", "A shallow level's depth isn't the hybrid's own, since the model takes its mass and permittivity from the study in r²SCAN.", "The remaining notes are on the crystal's structure and ground state.", "Without spin–orbit coupling, a narrow gap in r²SCAN+rVV10 of a compound of Sb, Te, Hg or Tl can be too wide as well as too narrow.", "With spin–orbit coupling a gap in r²SCAN+rVV10 is usually too narrow, so it needn't be nearer the real one than the gap without."], "caution": "Some of these results are doubtful; see the notes after them.", "structure": {"cell": {"a": 4.417, "b": 4.424, "c": 18.834}, "sites": [["In", "2a", 0, 0, 0], ["Ga", "2a", 0, 0, 0.3305], ["Al", "2a", 0, 0, 0.6705], ["Sb", "2b", 0, 0.5, 0.2509], ["Sb", "2b", 0, 0.5, 0.5911], ["Sb", "2b", 0, 0.5, 0.9095]], "relaxed_in": "r²SCAN+rVV10", "starting_structure": "a calculated one from the Materials Project"}, "values": {"host_band_gap_eV": 0.95, "stable_charges": [0, -1], "transition_levels": [{"charges": "0/-1", "above_valence_band_eV": 0.02, "below_conduction_band_eV": 0.93, "kind": "shallow acceptor"}]}, "ground_state": {"method": "r²SCAN+rVV10", "program": "our DFT code", "energy_above_hull_meV_per_atom": 13, "magnetic_order": "none"}, "notes_on_the_results": {"notes": ["VASP then ran HSE06 on two of the defect's structures and on the perfect cell, with the atoms held. Those are the states that were stable in r²SCAN or might become so, and the hybrid hasn't tested any other charge. The valence-band top is the perfect cell's highest level, moved by r²SCAN's step from its k-point to the true top, and the gap of 0.9 eV is HSE06's by our DFT code. These values leave out spin–orbit coupling, which narrows the ground state's gap by 0.20 eV.", "As the Fermi level rises through the gap, the defect's charge goes from 0 to −1. (0/−1) is shallow: no deeper state of its hole was found, and a hydrogen-like model with a calculated band mass of 0.34 free-electron masses binds it by roughly 0.021 eV. No positive state was found to be stable in the gap.", "Counting from the valence-band top, the study from r²SCAN+rVV10's energies, in the same gap, has (0/−1) shallow, about 0.021 eV from the valence-band top by a hydrogen-like model.", "At a charge of −1, it has 4 Sb at 2.73 Å, where Ga had 4 Sb at 2.67 Å.", "In HSE06 some of the charge is in a band at a charge of 0, so that state is left out.", "These further numbers aren't settled. A state at a charge of 0 isn't counted, since some of the charge is in a band. If it is counted, then by HSE06's own states, at 0 and −1, (0/−1) lies 0.08 eV above the valence-band top. The energy of so spread a hole depends on the cell. At its one k-point, the perfect crystal's highest filled level lies 0.17 eV below the valence-band top, and the hole gains up to 0.08 eV by exchange with itself."], "on_the_method": {"known_error": "Only two deep acceptors' levels were checked, which were 0.06 and 0.13 eV deeper than measured."}}, "run_times": {"this_property": ["Our DFT code, r²SCAN single point, 2 runs (6 atoms): 11 s (48 k-points) and 31 s (200 k-points) on 4 vCPUs (AMD EPYC).", "Our DFT code, r²SCAN single point with band energies, 2 runs (6 atoms, 147 k-points): 13 s (bands at 4 k-points) and 29 s (bands at 110 k-points) on 4 vCPUs (AMD EPYC).", "Our DFT code, HSE06 single point with band energies (6 atoms, 72 k-points, bands at 2 k-points): 49 s on 16 vCPUs (AMD EPYC).", "Our DFT code, r²SCAN single point with band energies (6 atoms, 147 k-points, bands at 4 k-points): 10 s on 4 vCPUs (AMD EPYC).", "Our DFT code, r²SCAN DFPT Γ-point phonons, permittivity and Born charges with their ground state (6 atoms, 200 k-points, further k-points of its own for the field's response): 73 s on 16 vCPUs (AMD EPYC).", "pydefect, finite-size charge corrections, 8 runs: 2 s each on 4 vCPUs, summing to 16 s.", "Its runs, timed or not, include those on the perfect crystal, and the semilocal search for the defect's structures."]}}